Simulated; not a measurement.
{"formula": "Sn2SF2", "space_group": "C2/m", "property": "effective masses", "method": {"name": "r²SCAN+rVV10 without spin–orbit coupling or phonons, as the bare bands' conductivity masses, averaged over each edge's carriers at 300 K", "program": "The DFT code and BoltzTraP2 26.3.1", "known_error": "In our tests against HSE06 with spin–orbit coupling, r²SCAN's mean masses were 8% off for the electrons of 12 semiconductors and 13% off for the holes of nine, which were mostly too light."}, "notes": ["A carrier's mass is the harmonic mean over directions.", "The distance to the next band is the least at one k-point, among the states within 0.1 eV of the edge.", "Spin–orbit coupling on its heavy atoms can change the masses markedly.", "Coordinates of k are in the reciprocal axes of the conventional cell.", "The remaining notes are on the crystal's structure and ground state.", "The gap in r²SCAN+rVV10 is typically 20 to 30% too narrow, by our tests."], "structure": {"cell": {"a": 9.154, "b": 7.815, "c": 5.634, "beta": 89.08}, "sites": [["Sn", "4g", 0, 0.2409, 0], ["Sn", "4i", 0.2849, 0, 0.5497], ["S", "4i", 0.1808, 0, 0.1233], ["F", "8j", 0.1286, 0.1885, 0.6412]], "relaxed_in": "r²SCAN+rVV10", "starting_structure": "a calculated one from the Open Quantum Materials Database"}, "values": {"electron_mass_mₑ": 0.54, "electron_masses_by_direction_mₑ": {"along b": 0.37, "at 5° from the normal to the bc plane": 0.5, "at 5° from c": 1.2}, "electron_density_of_states_mass_mₑ": 1.0, "effective_density_of_conduction_states_at_300_K_per_cm3": 2.7e+19, "conduction_bottom_at": "near k = (0, 0.73, 0.5)", "distance_to_the_next_conduction_band_eV": 0.61, "hole_mass_mₑ": 0.71, "hole_masses_by_direction_mₑ": {"along b": 0.48, "at 5° from a": 0.56, "at 5° from the normal to the ab plane": 2.8}, "hole_density_of_states_mass_mₑ": 0.88, "effective_density_of_valence_states_at_300_K_per_cm3": 2.1e+19, "valence_top_at": "zone-boundary point k = (1, 0, 0)", "distance_to_the_next_valence_band_eV": 0.87}, "ground_state": {"method": "r²SCAN+rVV10", "program": "dft", "energy_above_hull_meV_per_atom": 51, "magnetic_order": "none"}, "run_times": {"this_property": ["r²SCAN+rVV10 single point with band energies, 5 runs (10 atoms, 48 k-points): from 9 s (bands at 89 k-points) to 19 s (bands at 290 k-points) on 16 vCPUs (Intel Xeon), summing to 68 s.", "r²SCAN+rVV10 single point with band energies (10 atoms, 48 k-points, bands at 1 k-point): 10 s on 4 vCPUs (Intel Xeon).", "BoltzTraP2, band interpolation and Boltzmann transport (10 atoms, 3 bands, 598 irreducible k-points): 6 s on 4 vCPUs (AMD EPYC).", "Together these used 19 vCPU-minutes."]}}